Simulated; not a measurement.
{"formula": "Cs4Co3F10", "space_group": "P-1", "property": "band gap and magnetic moments under pressure", "method": {"name": "r²SCAN+U (U = 2.3 eV on Co), from cells of slightly less and more volume with the shape and atoms relaxed, at 0 K", "program": "dft", "known_error": "In our tests of r²SCAN on nine mostly stiff crystals without moments, the gap's dE/d ln V was on average 1.0 eV from the measured one and its dE/dP 7 meV per GPa, though a soft crystal's error per GPa can be many times that, and those tests say nothing of a magnet's slopes."}, "notes": ["The remaining notes are on the crystal's structure and ground state.", "The crystal's structure is within 0.1 Å of space group Cmce.", "In our tests on five chlorides and bromides, the gap in r²SCAN with a U was up to 1.5 eV too narrow. We have tested no fluoride, whose gap may be several eV too narrow.", "r²SCAN+U can choose the wrong magnetic order, or give one to a crystal that really has none.", "With a U, an order of the d orbitals can distort a crystal far more than it really does."], "values": {"gap_slope_with_pressure_meV_per_GPa": -46.9, "gap_slope_with_log_volume_eV": 1.77, "least_direct_gap_slope_with_log_volume_eV": 1.74, "log_moment_slope_with_log_volume": 0.01, "hydrostatic_bulk_modulus_GPa": 37.8}, "structure": {"cell": {"a": 6.204, "b": 7.9, "c": 13.872, "alpha": 90.07, "beta": 90.06, "gamma": 113.01}, "sites": [["Cs", "2i", 0.0432, 0.0869, 0.3614], ["Cs", "2i", 0.2417, 0.4882, 0.1096], ["Cs", "2i", 0.2551, 0.5107, 0.6094], ["Cs", "2i", 0.4567, 0.9122, 0.8602], ["Co", "1a", 0, 0, 0], ["Co", "1f", 0.5, 0, 0.5], ["Co", "2i", 0.1226, 0.2406, 0.8459], ["Co", "2i", 0.3786, 0.7579, 0.3451], ["F", "2i", 0.0221, 0.0492, 0.1456], ["F", "2i", 0.115, 0.8001, 0.0377], ["F", "2i", 0.1334, 0.7702, 0.2507], ["F", "2i", 0.1848, 0.8019, 0.4625], ["F", "2i", 0.2449, 0.4902, 0.3549], ["F", "2i", 0.2525, 0.5092, 0.8542], ["F", "2i", 0.3148, 0.1982, 0.9622], ["F", "2i", 0.3622, 0.2311, 0.7479], ["F", "2i", 0.3838, 0.1988, 0.5373], ["F", "2i", 0.4759, 0.9515, 0.6459]], "relaxed_in": "r²SCAN+U (U = 2.3 eV on Co)", "starting_structure": "a measured one from the Crystallography Open Database"}, "ground_state": {"method": "r²SCAN+U", "program": "dft", "energy_above_hull_meV_per_atom": 0, "band_gap_eV": 3.63, "magnetic_order": "ferrimagnetic"}, "notes_on_the_results": {"notes": ["With 2% less and more volume (steps of 0.02 in ln V), and the shape and atoms relaxed, in the same magnetic order, the pressure changes by +0.80 and −0.71 GPa, which is a bulk modulus of 37.8 GPa. Each 1% of volume changes a by 0.32%, b by 0.33% and c by 0.34%, and the angles too.", "The r²SCAN+U gap changes by −37 meV when squeezed and by +34 meV when stretched, so dE/d ln V is 1.77 eV and dE/dP is −46.9 meV per GPa.", "The least direct gap changes by −36 meV when squeezed and by +34 meV when stretched, so its dE/d ln V is 1.74 eV and its dE/dP is −46.1 meV per GPa.", "The integral of the spin density's size, which is 0.53 μB per atom, changes by −0.02% when squeezed and by +0.02% when stretched, so d ln m/d ln V is 0.01.", "The remaining notes are on the crystal's structure and ground state.", "The crystal's relaxation began in space group Cmce with 34 atoms in the primitive cell, and didn't keep that symmetry.", "Its opposed Co moments are equal, as in an antiferromagnet, and it counts as ferrimagnetic only because no symmetry relates their sites."]}, "run_times": {"this_property": ["r²SCAN+U relaxation in a fixed cell, 9 runs (34 atoms, 72 k-points, spin-polarised): from 1.8 min (1 step) to 5.0 min (5 steps) on 16 vCPUs (AMD EPYC), summing to 34 min.", "r²SCAN+U single point with band energies, 3 runs (34 atoms, 72 k-points, bands at 61 k-points, spin-polarised): 70 s to 2.2 min each on 16 vCPUs (AMD EPYC), summing to 4.7 min.", "Together these used 10 vCPU-hours."]}}